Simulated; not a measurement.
{"formula": "C16H22Ce2O14P4", "space_group": "P-1", "property": "refractive index and optical absorption", "method": {"name": "r²SCAN+rVV10 by independent particles, moved to HSE06's gap, without excitons, local fields, phonons or spin–orbit coupling", "program": "dft", "known_error": "We have no test on magnets, and in our tests on 54 other crystals with direct gaps over 1.2 eV, it missed the refractive index measured below the gap by 3% on average."}, "notes": ["Spin–orbit coupling, which is left out, splits a partly filled f shell, and may change the gap and this spectrum markedly.", "The onsets share the error of HSE06's gap. We have no test on such magnets, and in our tests on 44 magnetic insulators of 3d metals HSE06 missed the measured gap by 0.7 eV on average.", "Coordinates of k are in the reciprocal axes of the conventional cell.", "The remaining notes are on the crystal's structure and ground state.", "r²SCAN leaves the 4f electron of trivalent Ce at the Fermi level, which can make an insulator a metal. A partly filled 4f shell has several states in r²SCAN, and a calculation can end in one that is up to 0.1 eV per atom above the lowest.", "r²SCAN+rVV10 can choose the wrong magnetic order, or give one to a crystal that really has none."], "caution": "The crystal's structure or ground state is in some doubt; see the notes after the results.", "values": {"refractive_index_at_long_wavelengths": 1.65, "electronic_permittivity": 2.72, "refractive_index_at_589_nm": 1.66, "refractive_index_at_589_nm_by_polarisation": {"at 48° from b": 1.57, "at 26° from a": 1.69, "at 39° from c": 1.73}, "birefringence_at_long_wavelengths": 0.153, "birefringence_at_589_nm": 0.164, "abbe_number": 57, "onset_of_direct_absorption_at_1_per_μm_eV": 5.97, "onset_above_band_gap_eV": 2.14, "onset_of_direct_absorption_at_10_per_μm_eV": 6.91, "direct_absorption_at_589_nm_per_μm": 0, "efficiency_of_an_ideal_solar_cell_0.5_μm_thick_by_direct_absorption_percent": 0.0}, "structure": {"cell": {"a": 5.622, "b": 9.495, "c": 11.543, "alpha": 73.69, "beta": 80.5, "gamma": 78.71}, "sites": [["Ce", "2i", 0.1463, 0.1854, 0.4884], ["H", "2i", 0.0976, 0.6865, 0.2016], ["H", "2i", 0.1571, 0.721, 0.8522], ["H", "2i", 0.1989, 0.2351, 0.8366], ["H", "2i", 0.2158, 0.0357, 0.1577], ["H", "2i", 0.33, 0.4748, 0.1256], ["H", "2i", 0.3342, 0.6905, 0.3662], ["H", "2i", 0.3566, 0.8545, 0.3604], ["H", "2i", 0.3919, 0.3394, 0.9651], ["H", "2i", 0.4282, 0.8857, 0.0185], ["H", "2i", 0.4352, 0.7631, 0.8719], ["H", "2i", 0.4778, 0.5754, 0.6706], ["C", "2i", 0.0341, 0.4209, 0.9107], ["C", "2i", 0.0735, 0.34, 0.8136], ["C", "2i", 0.1196, 0.021, 0.0887], ["C", "2i", 0.1238, 0.9137, 0.9195], ["C", "2i", 0.1855, 0.486, 0.0703], ["C", "2i", 0.2189, 0.409, 0.9815], ["C", "2i", 0.2396, 0.9363, 0.0096], ["C", "2i", 0.2566, 0.8134, 0.8416], ["P", "2i", 0.1949, 0.4491, 0.6699], ["P", "2i", 0.322, 0.8795, 0.6786], ["O", "2i", 0.0398, 0.6003, 0.6407], ["O", "2i", 0.0829, 0.9245, 0.6186], ["O", "2i", 0.2253, 0.3582, 0.5788], ["O", "2i", 0.2394, 0.7866, 0.3713], ["O", "2i", 0.4548, 0.0152, 0.6361], ["O", "2i", 0.4606, 0.4676, 0.6882], ["O", "2i", 0.49, 0.7474, 0.6415]], "relaxed_in": "r²SCAN+rVV10", "starting_structure": "a measured one from the Crystallography Open Database"}, "ground_state": {"method": "r²SCAN+rVV10", "program": "dft", "energy_above_hull_meV_per_atom": 93, "magnetic_order": "ferromagnetic", "kind_of_order_is_decided_in_this_method": false}, "notes_on_the_results": {"notes": ["Every transition is moved up by 2.68 eV, which makes the least direct gap 3.84 eV, as in HSE06. That is also its band gap, to within 0.02 eV.", "The transition across r²SCAN+rVV10's least direct gap, at the zone-boundary point k = (0.5, 0, 0.5), is forbidden or nearly so: its Kane energy 2|p|²/m is under 0.01 eV. The first transition at that point whose mean Kane energy is 1 eV or more lies 3.07 eV higher.", "Direct absorption that is under 1 per μm, but can still matter in a thick piece, begins at the least direct gap of 3.84 eV.", "Some polarisation reaches 1 per μm at 5.93 eV, and at 6.93 eV all of them do, a spread of 1.00 eV. The first polarisation lies at 47° from c and the last at 53° from c, 14° apart. In between, the strongest absorption falls back to 1.1 per μm, at 6.56 eV.", "Up to 11 eV, the mean ε₂, smoothed, has a peak of 3.3 at 7.6 eV.", "The shift exceeds the gap that it corrects, so the strength of the absorption near the edge is uncertain. Where that absorption is strong, the index is uncertain too, even at long wavelengths. In a magnet one shift for all transitions is crude, and those within an ion's own shell, which colour many such crystals, are missing. Local fields, which are strong in a molecule or a molecular ion, would lower the index most along its bonds, and can halve the birefringence, though they hardly changed a carbonate's. r²SCAN+rVV10 misplaces the f levels of Ce, so the transitions from or to them are unreliable.", "The remaining notes are on the crystal's structure and ground state.", "The magnetic order is undecided, since the lowest states are too close to rank with confidence.", "Beside the open 4f shell of trivalent Ce, the gap in r²SCAN+rVV10 usually opens at the 4f levels, and one of this size was typically a third of HSE06's in our tests."]}, "run_times": {"this_property": ["HSE06 single point with band energies (58 atoms, 16 k-points, bands at 4 k-points, spin-polarised): 23 min on 32 vCPUs (AMD EPYC).", "r²SCAN+rVV10 single point with independent-particle optics (58 atoms, 80 k-points, 164 empty bands, spin-polarised): 38 min on 32 vCPUs (AMD EPYC).", "r²SCAN+rVV10 single point with independent-particle optics (58 atoms, 80 k-points, 1 k-point for the optics, 94 empty bands, spin-polarised): 8.1 min on 16 vCPUs (AMD EPYC).", "Together these used 35 vCPU-hours."]}}